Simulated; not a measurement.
{"formula": "Lu2OsB6", "space_group": "Pbam", "property": "orbital make-up of the electronic states", "method": {"name": "r²SCAN, with Löwdin's projections of the states", "program": "our DFT code", "known_error": "In our tests on 61 crystals, our DFT code and VASP agreed within 0.05 eV on a centre and 1 point on a share nine times in ten, but another choice of orbitals often changes a share by 10 to 60% of itself, and typically moves a centre by 0.1 eV, or by 0.3 for an early metal's d and 0.7 for a metal's p."}, "notes": ["Our DFT code projects the states on free atoms' orbitals, made orthogonal by Löwdin's method, and our own script averages over energy, so counts and shares are approximate.", "A shell's centre is the mean energy of the middle 80% of its filled states, over all its element's atoms, and its marks are the means around their 10% and 90% points. Its count includes its share of the bonds, so a formally empty shell has one too.", "Energies are from the Fermi level, and states are counted down to −12 eV, or −17 for Lu 5d and B 2p. A shell may have gaps between its marks, so its centre is a mean and needn't be a level. Weight in a distant band can pull a mark far out, and the centre too.", "Densities of states are of both spins, and are converged to about 5%, except beside narrow peaks and in dips. Those at the Fermi level are averaged over about 0.1 eV, so beside a steep edge they take in its tail.", "The rest of the states lies in shells that aren't named, such as most elements' outer s, or in no orbital, as between the atoms. Most metals' empty p shells aren't projected on, so their neighbours' counts and shares take in part of that weight.", "The d shell of Lu is wide enough to take in part of the neighbours' states, so its weight in the filled states and at the Fermi level can be too high.", "r²SCAN puts Lu's filled 4f levels too high, so their centre is too shallow.", "These states are calculated without spin–orbit coupling, which would split Lu 4f and Os 5d."], "structure": {"cell": {"a": 9.006, "b": 11.368, "c": 3.578}, "sites": [["Lu", "4g", 0.0561, 0.1262, 0], ["Lu", "4g", 0.1802, 0.414, 0], ["Os", "4g", 0.1372, 0.6788, 0], ["B", "4h", 0.019, 0.2868, 0.5], ["B", "4h", 0.0531, 0.5662, 0.5], ["B", "4h", 0.1069, 0.9704, 0.5], ["B", "4h", 0.1307, 0.8155, 0.5], ["B", "4h", 0.2084, 0.2342, 0.5], ["B", "4h", 0.2489, 0.5793, 0.5]], "relaxed_in": "r²SCAN", "starting_structure": "a calculated one from the Materials Project"}, "values": {"filled_shells": {"Lu 5d": {"electrons_per_atom": 2.1, "centre_eV": -4.64, "lower_mark_eV": -10.5, "upper_mark_eV": -1.4}, "Lu 4f": {"electrons_per_atom": 14.0, "centre_eV": -4.55, "lower_mark_eV": -5.0, "upper_mark_eV": -4.0}, "Os 5d": {"electrons_per_atom": 6.7, "centre_eV": -3.91, "lower_mark_eV": -7.7, "upper_mark_eV": -1.6}, "B 2p": {"electrons_per_atom": 2.5, "centre_eV": -4.98, "lower_mark_eV": -9.8, "upper_mark_eV": -2.0}}, "states_at_the_fermi_level_per_eV_per_atom": 0.071, "mean_states_per_eV_per_atom_in_ranges_from_the_fermi_level": {"−1.5 to 0 eV": 0.13, "−0.3 to 0 eV": 0.073, "0 to 0.3 eV": 0.1, "0 to 1.5 eV": 0.2}, "shares_at_the_fermi_level_percent": {"Lu 5d": 46, "B 2p": 30, "Os 5d": 19, "Lu 4f": 1, "the rest": 5}, "states_at_the_fermi_level_per_eV_per_atom_of_its_element": {"Lu 5d": 0.15, "Lu 4f": 0.003, "Os 5d": 0.12, "B 2p": 0.032}}, "ground_state": {"method": "r²SCAN", "program": "our DFT code", "energy_above_hull_meV_per_atom": 0, "magnetic_order": "none"}, "notes_on_the_results": {"notes": ["Within 1.5 eV of the Fermi level the density of states, per eV and atom and averaged over about 0.1 eV, is highest (0.31) at +1.45 eV. Within 1.5 eV of the Fermi level it is lowest (0.065) at −0.60 eV."]}, "run_times": {"this_property": ["Our DFT code, r²SCAN single point with density of states (36 atoms, 120 k-points, 864-point k-mesh for the density of states): 2.3 min on 16 vCPUs (AMD EPYC)."]}}